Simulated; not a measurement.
{"formula": "KAg(SO4)2", "space_group": "P-1", "property": "Bader charges", "method": {"name": "r²SCAN, with Bader's analysis of the density", "program": "our DFT code", "known_error": "In our tests on over 100 crystals, our DFT code's and VASP's mean charges of an element differed by 0.01 e in the median, and by about 0.3 e at most, in perchlorates, where our DFT code's match a calculation with all the electrons."}, "notes": ["Sites are numbered by element in the order of the structure's list, and are given only where an element's atoms differ by 0.05 e or more.", "A Bader charge is not an oxidation state: in a salt it's usually smaller, and in an alloy it also counts how the atoms share the space.", "Our own script averages the atoms' charges, and gives any maximum of the density on a bond between two like atoms of a non-metal or metalloid to those atoms.", "The remaining notes are on the crystal's structure and ground state.", "In our tests on oxides and fluorides of Cu or Ag that is beyond divalent, the gap in r²SCAN was typically 45 to 65% narrower than HSE06's, which may itself be too wide."], "structure": {"cell": {"a": 4.413, "b": 4.926, "c": 8.602, "alpha": 76.87, "beta": 85.49, "gamma": 69.19}, "sites": [["K", "1a", 0, 0, 0], ["Ag", "1b", 0, 0, 0.5], ["S", "2i", 0.4132, 0.3587, 0.2717], ["O", "2i", 0.2138, 0.3062, 0.4192], ["O", "2i", 0.2548, 0.8878, 0.7046], ["O", "2i", 0.2864, 0.3323, 0.1277], ["O", "2i", 0.4357, 0.6467, 0.2673]], "relaxed_in": "r²SCAN", "starting_structure": "a calculated one from the Open Quantum Materials Database"}, "values": {"mean_charges_e": {"K": 0.91, "Ag": 1.3, "S": 4.04, "O": -1.29}, "charges_of_unlike_sites_e": {"O1": -1.22, "O2": -1.21, "O3": -1.37, "O4": -1.35}, "mean_basin_volumes_Å3": {"K": 20.3, "Ag": 15.6, "S": 3.7, "O": 15.9}}, "ground_state": {"method": "r²SCAN", "program": "our DFT code", "energy_above_hull_meV_per_atom": 23, "magnetic_order": "none"}, "run_times": {"this_property": ["Our DFT code, r²SCAN single point with Bader charges (12 atoms, 252 k-points): 14 s on 16 vCPUs (Intel Xeon)."]}}